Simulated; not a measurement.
{"material": "amorphous Sb₁₁Te₅₉Se₃₀", "nominal_atomic_percent": {"Sb": 11.0, "Se": 30.0, "Te": 59.0}, "how_its_cells_were_made": "A learned potential (a NEP) cooled 6 melts of about 100 atoms (starting temperature 1200 K) at 0.7 K/ps, under 0.3 GPa, and another, PET-MAD, annealed them. VASP, in r²SCAN+rVV10 without spin, then relaxed each glass's atoms and volume at 0 K. The melts were cooled under a load, which was chosen to bring six trial glasses near their measured densities. So fast a quench leaves more disorder than a real glass has, and the composition may really crystallise or unmix.", "cell": "Number 2 of 6. One cell's values scatter about the glass's.", "atoms_in_the_cell": {"Sb": 12, "Se": 30, "Te": 59}, "structure": {"method": "A learned potential's quench, last relaxed in r²SCAN+rVV10 by our DFT code.", "cubic_cell_side_angstrom": 15.12, "positions_angstrom": {"Sb": [[1.12, 12.45, 5.53], [2.25, 2.56, 0.72], [12.65, 3.48, 4.66], [14.66, 0.66, 2.72], [5.36, 12.75, 13.48], [10.64, 0.66, 11.1], [2.54, 11.58, 11.21], [2.04, 11.67, 0.0], [9.17, 0.63, 14.54], [10.73, 7.81, 14.96], [3.68, 15.1, 3.5], [10.29, 11.89, 0.45]], "Se": [[6.52, 6.96, 6.29], [8.47, 0.55, 8.44], [8.76, 10.56, 13.92], [12.26, 13.37, 10.41], [9.46, 10.96, 2.79], [13.63, 3.06, 2.33], [12.28, 14.64, 2.02], [1.69, 10.06, 13.1], [6.21, 8.67, 11.88], [7.18, 8.29, 0.98], [1.83, 13.33, 3.01], [11.04, 5.12, 3.34], [11.38, 6.33, 12.67], [13.23, 9.45, 6.35], [14.59, 10.21, 2.61], [13.84, 5.71, 5.34], [2.87, 13.64, 12.93], [0.17, 11.75, 8.4], [5.18, 11.35, 11.29], [13.38, 10.18, 14.65], [3.99, 14.81, 0.87], [8.61, 13.8, 1.02], [9.58, 2.3, 1.58], [4.88, 10.96, 0.13], [0.3, 0.86, 0.23], [0.01, 5.76, 9.01], [2.24, 2.2, 3.33], [12.97, 6.92, 0.89], [9.12, 5.77, 0.25], [13.76, 13.1, 4.76]], "Te": [[8.33, 13.06, 8.55], [12.99, 9.93, 12.11], [0.68, 4.92, 1.37], [1.82, 6.71, 14.65], [8.56, 14.03, 11.92], [3.81, 5.65, 9.27], [14.17, 2.94, 10.29], [14.55, 1.65, 6.49], [5.48, 11.56, 3.94], [6.0, 1.04, 15.08], [9.21, 5.54, 5.05], [14.41, 13.63, 11.76], [7.03, 13.65, 4.57], [11.06, 2.84, 7.72], [9.76, 8.21, 10.41], [5.08, 5.47, 13.46], [4.6, 13.64, 7.51], [4.83, 0.11, 10.77], [14.27, 12.56, 15.04], [4.92, 2.08, 12.78], [0.6, 8.4, 8.58], [7.42, 6.31, 11.93], [2.99, 2.87, 8.26], [0.64, 4.82, 6.72], [11.86, 0.51, 13.68], [8.8, 2.97, 6.03], [0.7, 14.22, 9.37], [1.62, 1.81, 10.47], [10.91, 0.83, 3.69], [4.14, 11.17, 6.44], [6.48, 6.0, 9.0], [5.71, 4.36, 1.23], [12.64, 14.73, 6.33], [13.74, 7.15, 12.19], [1.0, 8.71, 5.76], [2.02, 4.64, 12.75], [10.36, 11.77, 12.18], [8.76, 2.94, 11.55], [12.75, 11.28, 8.18], [3.65, 7.83, 5.71], [4.88, 8.3, 14.14], [13.1, 8.15, 3.09], [10.58, 9.05, 6.4], [10.26, 6.81, 7.99], [9.38, 8.44, 2.57], [14.32, 4.06, 12.84], [10.73, 3.81, 14.98], [7.69, 9.79, 9.27], [7.52, 9.26, 6.54], [5.01, 3.97, 5.69], [2.21, 14.99, 6.55], [6.32, 2.68, 3.63], [10.73, 4.24, 10.14], [3.14, 5.47, 4.24], [1.78, 9.37, 1.85], [5.5, 6.87, 2.41], [6.04, 1.46, 8.66], [3.09, 8.68, 9.62], [9.17, 12.59, 5.95]]}}, "density": {"method": "The volume that VASP's r²SCAN+rVV10 gave after the learned potential's quench.", "known_error": "It was about 4% under the measured density in 32 chalcogenide glasses and films.", "g_per_cm3": 5.46}, "thermal_conductivity": {"method": "Calculated by the harmonic theory of Allen and Feldman, in r²SCAN+rVV10 without spin, by our plane-wave PAW DFT code. That relaxed the cell's atoms again at its volume, to 0.003 eV/Å, and found its force constants by perturbation theory, at 300 eV and Γ. They were interpolated to 4×4×4 wavevectors. The long-ranged forces of the Born charges are left out in this cell, where the filled and empty levels at that k-point, which may be a defect's, lie within 0.5 eV, and the levels there are smeared by 0.05 eV. A mode's diffusivity sums its couplings to the others by the heat flux, and we gave that sum's delta function a Gaussian's standard deviation of 0.27 meV, which is four spacings of the lower half of the modes. The modes have Bose–Einstein statistics, and the structure is frozen at every temperature. Anharmonicity, the long free paths of sound waves, any electrons' heat and a film's interfaces are left out.", "known_error": "It usually reads low, and it failed its check on changes. For about 35 chalcogenide glasses and films at room temperature, it gave a median of about 0.75 of the measured value, and 0.6 to 1.15 for eight in ten. Most bulk selenides read about 0.7, as did Ge₂Sb₂Te₅, the best-measured film, while one laboratory's films and two Te-rich glasses mostly read high. It followed the changes among bulk Ge–Ga–Se glasses, but among like tellurides it did worse than assuming none. Other temperatures are unchecked, and many such glasses soften or crystallise below 600 K.", "cautions": ["Some of these results are doubtful; see the notes after them."], "at_300_k_w_per_m_k": 0.14, "along_x_y_and_z_at_300_k_w_per_m_k": [0.14, 0.149, 0.133], "by_temperature_w_per_m_k": {"100 K": 0.133, "150 K": 0.137, "200 K": 0.139, "250 K": 0.14, "300 K": 0.14, "400 K": 0.141, "500 K": 0.141, "600 K": 0.141}, "notes_on_the_results": {"cautions": ["In this cell, some interpolated modes away from Γ are imaginary, and are left out."]}}, "run_times": ["r²SCAN+rVV10 relaxation, perturbation theory and Allen–Feldman sums in our DFT code (101 atoms): 3,617 s on 16 vCPUs (AMD EPYC)."]}